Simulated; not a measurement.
{"title": "A matched pair for the selective deposition of HfO₂: HfCp(NMe₂)₃, with no inhibitor, on O-covered W and on SiO₂", "precursor": "HfCp(NMe₂)₃ [(cyclopentadienyl)tris(dimethylamido)hafnium]", "series": ["Selective deposition: HfCp(NMe₂)₃ [(cyclopentadienyl)tris(dimethylamido)hafnium], with no inhibitor, on two surfaces. The first is each member in turn, and the second is amorphous SiO₂ with 4.1 OH per nm²", "Selective deposition: each precursor, with no inhibitor, on two surfaces. The first is W(110), with half a layer of O in threefold hollows (2×1), and the second is amorphous SiO₂ with 4.1 OH per nm²"], "method": "Plane-wave PAW DFT, on periodic slabs. Learned potentials quenched any glass and proposed the poses and paths, and r²SCAN+rVV10 refined the lowest, so it gives the structures, bond lengths and charges. The other functionals' energies are single points on those structures, with hybrids only where the slab has a gap. A lower pose or path may exist, and only a few sorts of first reaction were searched.", "known_errors": "Such calculations failed our test of whether they predict a measured selectivity. A kinetic rule, which we fixed beforehand, turned their energies into a call of growth on one surface, on the other, or with no selectivity. It was right for 22 of 50 published cases (44%), where always saying “no selectivity” is right for 25. Of the 25 selective cases it got 6 and had 3 backwards, and it called 9 of the other 25 selective. Where all the functionals agreed it was right for 19 of 38. On 24 further cases it got 11, as does that same guess. This tests the slabs, the energies and that rule together, and says nothing of any one energy's accuracy. The simpler comparisons of rates that are given here weren't tested themselves, and neither they nor the methods' agreement should be read as a forecast of whether or where a film grows. Each surface is one small, ideal patch, which is taken to stay as it is. A rate is that of the most reactive site that was found, however scarce, so a face with few such sites can seem as reactive as one with many. Steps, grain boundaries, dirt, later reactions, the precursor's decomposition in the gas and the growth of nuclei are left out, so a ratio of first steps' rates isn't a film's selectivity. This method's transition states missed our check against measurements: r²SCAN+rVV10 put 18 of 19, mostly of small molecules on silicon and metals, lower against the gas than experiments do, and was off by 0.38 eV on average (76% of their mean size, or 3.7 decades in a rate at 250 °C), and rev-vdW-DF2 by 0.30 eV (59%). A second check judged r²SCAN+rVV10's mean errors by pass marks that we fixed beforehand. Its measurements are mostly of small molecules, and its desorptions mostly of weakly bound ones, near 200 K. The 55 free-energy barriers to desorption from metals were 22% off, mostly too high, which passes, but is no better than guessing one value for all (rev-vdW-DF2 was 30% off, mostly too low, and misses). Without Au and Ag r²SCAN+rVV10's error is 32%, which would miss. The 31 on bare oxides and graphite were 18% off, which passes (rev-vdW-DF2 was 29% off, and misses). The 20 prefactors of desorption were 1.5 decades off, mostly too high, which only just passes, but is no better than guessing one value for all. The 16 free-energy barriers to a first reaction on metals were 26% off, mostly too low, which misses (rev-vdW-DF2 was 26% off, mostly too low, and misses). The 14 free-energy barriers to a layer's decomposition on metals were 51% off, mostly too high, which misses, and is no better than guessing one value for all (rev-vdW-DF2 was 50% off, and misses). The worst was four times too high, in a perfect layer that left its fragments no free site, and 3 more layers gave no value. The 10 chances that a precursor reacts at a collision were 4.2 decades off, too high in 8, which misses, and is no better than guessing one value for all (rev-vdW-DF2 was 4.0 decades off, too high in 8, and misses). About half of those references are our estimates from the dose that saturates a face, whereas the calculation is for its best site. The 12 chances that H₂ or CH₄ reacts at a collision with a metal were 1.6 decades off, too high in 12, which passes (rev-vdW-DF2 was 1.0 decades off, too high in 10, and passes). The 43 full layers' densities were 27% off, which misses. On metals the outcome was right for 42 of 43 molecules that react on heating, and 18 of 27 that leave whole, which misses. Another 5 of its slowest cases hadn't ended. No rate was checked for a precursor of Mo, Ru or Hf, on a native oxide, or for any precursor on a layer. The SiO₂ slab isn't in its lowest form. The values here count from the slab as it was prepared, unless they say otherwise.", "definitions": "Energies are electronic ones, in eV, with no zero-point term. A binding energy, a top and a reaction energy count from the surface and the molecule apart, and are negative where they lie lower. A reaction's top is its highest saddle, or what stands in for one, and its products may lie higher still. Its barrier is that top above the whole molecule's bound state, as it's given. No barrier was searched between that state and the gas or a path's start, so the desorption barrier is taken as the binding's size. A reaction's values are those of the site where its path was followed, and its product may lie lower at another. A table of the fastest reaction's rates takes each method's own fastest at each temperature. A star marks what is bound to the surface, and ·H a molecule or ligand that has taken up a hydrogen.", "rates": {"about": "Rates are by transition-state theory, from each named method's energies on r²SCAN+rVV10's structures, with a value for each temperature. The spread is the range of the methods' logarithms. rev-vdW-DF2 and optB88-vdW are close kin, so their agreement shows little. Gases are ideal, with their translation, rigid rotation, symmetry number and spin. Calculated vibrations are r²SCAN+rVV10's harmonic ones, of the whole molecule and of the surface's light atoms that it engages. A small imaginary one counts as real, and any under 50 cm⁻¹ is raised to that. Estimated vibrations come from a rule of ours, which turns a gas's rigid motions into soft vibrations and is fitted to calculated ones, so their prefactors are only typical ones. On 919 calculated states, most of them outside that fit, it misses the free energy's thermal part by 12% on average (about 13-fold in a rate at 280 °C), and by far more with bulky ligands, so it's shifted to match a like calculated state where there is one. Every site is taken to cover 0.2 nm², to match the calculated one, to ignore its neighbours and to trap each molecule that strikes it while it's empty. Desorption follows from that by detailed balance. “At once” marks a constant over kT/h, about 10¹³ s⁻¹, where this theory fails and no spread is given. A reaction's rate is how fast an unreacted site is converted for good, if that were its only reaction. A product can fall back until its by-product leaves, or until a further step uses it up, which is assumed to take a second. Only the time that a site spends unreacted is counted, so a rate can exceed that step's. A reaction with no barrier, whose product lies below the bound molecule, is taken straight from the gas, with no wait as that molecule, so its rate is an upper limit. An H atom that splits off an arriving molecule on a metal is assumed not to return. The rate includes the wait for a molecule, so it can't exceed the collisions, and methods that all reach that limit may still differ on the barrier. Tunnelling, other conformers and a weakly bound molecule's free gliding are left out, so the spread isn't the whole error. These are single steps on an ideal face, and not rates of growth.", "celsius": [150, 250, 350], "pressures_Pa": {"precursor": 10}}, "surfaces": {"O-covered W": {"is": "W(110), with half a layer of O in threefold hollows (2×1)", "work_function_eV": {"r²SCAN+rVV10": 5.13}}, "SiO₂": {"is": "amorphous SiO₂ with 4.1 OH per nm²", "note": "This is one patch of 1.5 nm² of one glass, whose sites differ from each other and from other patches'. It has strained small rings, and hollows about 5 Å deep.", "slab's_band_edges_from_the_vacuum_eV": {"r²SCAN+rVV10": {"highest_filled": -8.15, "lowest_empty": -1.93}, "HSE06-D3(BJ)": {"highest_filled": -9.09, "lowest_empty": -1.75}}}}, "precursor_on_the_clean_surfaces": {"O-covered W": {"cell": "1.13 nm², 72 atoms before the gas, 3×3 k-points and 540 eV", "doubts": ["Some of these results are doubtful; see the notes after them."], "whole_molecule": {"held_by": "2 bonds between its Hf and the face's O, 2 bonds between its N and the face's W and 2 bonds between its Hf and the face's W", "shortest_distances_Å": {"its Hf to the face's O": 2.24, "its N to the face's W": 2.26, "its Hf to the face's W": 3.27}, "its_most_stretched_bond": "Hf–N, by 17%", "bader_charge_of_the_bound_molecule_e": 0.31, "binding_energy_eV": {"r²SCAN+rVV10": -2.05, "rev-vdW-DF2": -1.51, "optB88-vdW": -1.76, "spread": "0.54 eV (26%)"}, "vibrations": "calculated", "desorption": {"log10_prefactor_per_second_at_250_C": 24.0, "log10_rate_constant_per_second": {"r²SCAN+rVV10": [2.1, 6.3, 9.1], "rev-vdW-DF2": [8.4, 11.4, "at once"], "optB88-vdW": [5.5, 9.0, 11.4], "spread": [6.3, 5.1, null]}}}, "fastest_reaction_by_r²SCAN+rVV10_at_250_C": {"equation": "HfCp(NMe₂)₃ → Hf(C₅H₅)(NMe₂)₂* + NMe₂*", "doubts": ["Some of these results are doubtful; see the notes after them."], "sort": "scission of its Hf–NMe₂ bond", "bader_charge_of_the_gas's_atoms_at_its_end_e": 0.27, "reaction_energy_eV": {"r²SCAN+rVV10": -2.56, "rev-vdW-DF2": -2.01, "optB88-vdW": -2.19, "spread": "0.55 eV (21%)"}, "vibrations": "calculated", "notes_on_the_results": {"doubts": ["No barrier was found on the path to its product. By r²SCAN+rVV10 at 250 °C its product mostly falls back, so its rate rests on the assumed further step, and would be higher if that is quicker.", "On its path the molecule comes near its periodic image, so the values include that contact."]}}, "log10_rate_of_the_fastest_reaction_per_site_per_second": {"r²SCAN+rVV10": [4.1, 2.6, 0.8], "rev-vdW-DF2": [1.6, -2.6, -3.5], "optB88-vdW": [3.6, -0.9, -2.8], "spread": [2.5, 5.2, 4.3]}, "other_reactions": [{"equation": "HfCp(NMe₂)₃ → C₁₁H₂₂HfN₃* + H*, by C–H scission, on the face's metal atoms", "doubts": ["Some of these results are doubtful; see the notes after them."], "r²SCAN+rVV10": {"reaction_energy_eV": -2.17}, "notes_on_the_results": {"doubts": ["On its path the molecule comes near its periodic image, so the values include that contact."]}}], "notes_on_the_results": {"doubts": ["The bound molecule comes within 2.5 Å of its periodic image, so its energy includes that contact."]}}, "SiO₂": {"cell": "1.45 nm², 101 atoms before the gas, 1×1 k-points and 540 eV", "doubts": ["Some of these results are doubtful; see the notes after them."], "whole_molecule": {"held_by": "1 hydrogen bond between its N and the face's H", "shortest_distances_Å": {"its N to the face's H": 1.6}, "its_most_stretched_bond": "Hf–N, by 5%", "bader_charge_of_the_bound_molecule_e": 0.15, "binding_energy_eV": {"r²SCAN+rVV10": -1.3, "rev-vdW-DF2": -1.15, "optB88-vdW": -1.51, "HSE06-D3(BJ)": -1.37, "ωB97M-V": -1.32, "spread": "0.36 eV (28%)"}, "vibrations": "calculated", "desorption": {"log10_prefactor_per_second_at_250_C": 20.6, "log10_rate_constant_per_second": {"r²SCAN+rVV10": [6.2, 9.0, 10.9], "rev-vdW-DF2": [8.0, 10.4, 12.0], "optB88-vdW": [3.7, 6.9, 9.1], "HSE06-D3(BJ)": [5.4, 8.3, 10.3], "ωB97M-V": [6.0, 8.8, 10.7], "spread": [4.3, 3.5, 2.9]}}}, "fastest_reaction_by_r²SCAN+rVV10_at_250_C": {"equation": "O–H* + HfCp(NMe₂)₃ → O–Hf(C₅H₅)(NMe₂)₂* + HNMe₂", "sort": "exchange of its NMe₂ with the face's O–H", "lengths_at_its_top_Å": {"O–H, parting": 1.85, "H–N, forming": 1.02, "Hf–O, forming": 2.92}, "barrier_eV": "Its top lies below the bound state that is given.", "reaction_energy_with_the_by_product_in_the_gas_eV": {"r²SCAN+rVV10": -1.74, "rev-vdW-DF2": -1.66, "optB88-vdW": -1.95, "HSE06-D3(BJ)": -1.9, "ωB97M-V": -1.85, "spread": "0.29 eV (17%)"}, "desorption_barrier_of_the_by_product_eV": {"r²SCAN+rVV10": 0.58, "rev-vdW-DF2": 0.46, "optB88-vdW": 0.57, "HSE06-D3(BJ)": 0.44, "ωB97M-V": 0.62, "spread": "0.18 eV (31%)"}, "vibrations": "calculated"}, "log10_rate_of_the_fastest_reaction_per_site_per_second": {"r²SCAN+rVV10": [4.1, 4.1, 4.0], "rev-vdW-DF2": [4.1, 4.1, 4.0], "optB88-vdW": [4.1, 4.1, 4.0], "HSE06-D3(BJ)": [4.1, 4.1, 4.0], "ωB97M-V": [4.1, 4.1, 4.0], "spread": [0.0, 0.0, 0.0]}, "other_reactions": [{"equation": "O–H* + HfCp(NMe₂)₃ → O–Hf(NMe₂)₃* + CpH", "doubts": ["Some of these results are doubtful; see the notes after them."], "r²SCAN+rVV10": {"reaction_energy_with_the_by_product_in_the_gas_eV": -0.67}, "notes_on_the_results": {"doubts": ["Another proposed path, which might be lower, came to nothing in DFT."]}}], "notes_on_the_results": {"doubts": ["One of its paths starts from a minimum at about -1.8 eV in r²SCAN+rVV10, which lies below the bound molecule but wasn't counted as whole. A molecule that settles there is held more firmly, and may face higher barriers, than is given."]}}}, "comparison": {"about": "These are calculated steps on ideal slabs, and no forecast of whether or where a film grows, even where the methods agree. A rule that we built on such steps called 22 of 50 published cases of selective deposition rightly (44%), where always saying “no selectivity” gets 25. What follows comes from the same states as the rates above. The precursor's uptake is how often an empty site gains it for at least a second. Where the bound molecule stays that long, every collision is assumed to count, less any that a calculated saddle before that state turns back. Otherwise it's the collisions times the chance of its likeliest reaction that leaves its central atom there. It has a range where a product can fall back or carry that atom off, or where the whole molecule, if it ignored its neighbours, would fill most sites but leaves within a second, as the further step that uses that state up takes a second or no time. Where r²SCAN+rVV10 has a by-product leave within that second, its calculated exit is the further step, and gives no range.", "log10_of_the_precursor's_uptake_on_O-covered W_over_that_on_SiO₂": {"r²SCAN+rVV10": [0.0, "-1.4 to 0.0", "-3.3 to 0.0"], "rev-vdW-DF2": ["-2.5 to 0.0", "-6.7 to 0.0", "-7.5 to 0.0"], "optB88-vdW": [-0.5, "-5.0 to 0.0", "-6.9 to 0.0"], "spread": [2.5, 5.3, 4.2]}, "at_250_C": "By r²SCAN+rVV10, on O-covered W the precursor is taken up by reacting (HfCp(NMe₂)₃ → Hf(C₅H₅)(NMe₂)₂* + NMe₂*), at about 10^3 s⁻¹, or at about 10^4 s⁻¹ if that product, which can fall back, is used up at once. On O-covered W DFT didn't search for a barrier on the way to that path's start, so the rate may be too high. On SiO₂ the precursor is taken up by reacting (O–H* + HfCp(NMe₂)₃ → O–Hf(C₅H₅)(NMe₂)₂* + HNMe₂), at about 10^4 s⁻¹. Its calculated uptake is left undecided between the two by all 3 methods. It's over 1 s⁻¹ on both by r²SCAN+rVV10."}, "run_times": {"about": "Measured hours of all the calculations that this pair draws on, most of which other records share. A card is a GPU.", "programs": ["dft", "dft", "PET-MAD-S 1.6.0", "dft-python", "simple-dftd3 1.7"], "r²SCAN+rVV10": {"core_hours": 830.91, "card_hours": 0.39}, "rev-vdW-DF2": {"core_hours": 22.43}, "optB88-vdW": {"core_hours": 21.79}, "HSE06-D3(BJ)": {"core_hours": 2.48, "card_hours": 0.08}, "ωB97M-V": {"core_hours": 16.42, "card_hours": 0.17}, "searches, and other runs": {"core_hours": 181.88, "card_hours": 0.08}}}